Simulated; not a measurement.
{"formula": "AgPdGaO4", "space_group": "Imma", "property": "relaxed structure and formation energy", "method": {"name": "r²SCAN", "program": "dft", "known_error": "On oxides and halides in our tests, it missed measured formation enthalpies by 0.07 eV per atom and volumes by 1% on average. Its competing phases and elements may have used any of our builds. Put on one zero, their energies agreed within 0.13 meV per atom in nine of ten, but about one magnetic run in fifty ended in another state."}, "notes": ["A learned potential took the relaxation's first steps, and DFT finished it. No distortion of lower symmetry was looked for, except any that an order of spins or orbitals brings, so the crystal may be unstable against one.", "The hull is built from a list of measured and predicted phases of these elements, in the same method. Most of those were relaxed by a learned potential and then loosely by DFT, which in a few left the potential's cell as it was.", "In our tests the cohesive energies of 22 transition metals missed by 0.4 eV per atom on average, and a compound carries its elements' errors in proportion.", "A label such as O1 counts that element's sites, in the structure's order.", "Our list of phases has no other structure of this formula, so none was compared.", "r²SCAN puts Cu's and Ag's filled d levels too high, so such a compound's gap is typically 0.8 to 1.5 eV too narrow, and can close."], "caution": "Some of these results are doubtful; see the notes after them.", "structure": {"cell": {"a": 6.026, "b": 6.33, "c": 8.724}, "sites": [["Ag", "4e", 0, 0.25, 0.6406], ["Pd", "4a", 0, 0, 0], ["Ga", "4c", 0.25, 0.25, 0.25], ["O", "8h", 0, 0.0462, 0.2313], ["O", "8i", 0.2132, 0.25, 0.0183]], "relaxed_in": "r²SCAN", "before_relaxation": {"source": "a calculated one from the Alexandria database", "space_group": "Imma", "cell": {"a": 6.129, "b": 6.434, "c": 8.834}, "sites": [["Ag", "4e", 0, 0.25, 0.6405], ["Pd", "4a", 0, 0, 0], ["Ga", "4c", 0.25, 0.25, 0.25], ["O", "8h", 0, 0.0463, 0.2321], ["O", "8i", 0.2133, 0.25, 0.0175]]}}, "values": {"formation_energy_eV_per_atom": -0.978, "energy_above_hull_meV_per_atom": 46, "cohesive_energy_eV_per_atom": 4.0, "band_gap_eV": 0.4, "gap_is_direct": false, "least_direct_gap_eV": 0.7, "density_g_per_cm3": 6.95, "volume_Å3_per_atom": 11.89, "magnetic_order": "none", "dimensions_of_bonding": 3, "is_polar": false, "nearest_neighbours_Å": {"Ga–O": 1.99, "Pd–O": 2.04, "Ag–O": 2.18}, "neighbours": {"Ag": "4 O (2 at 2.18 and 2 at 2.22 Å) [AgO₄ tetrahedron, angles 103 to 118°]", "Pd": "6 O at 2.04 Å [PdO₆ octahedron, angles 78 to 102°]", "Ga": "6 O (4 at 1.99 and 2 at 2.03 Å) [GaO₆ octahedron, angles 81 to 99°]", "O1": "2 Ga at 1.99 Å, 1 Pd at 2.04 Å and 1 Ag at 2.18 Å", "O2": "1 Ga at 2.03 Å, 2 Pd at 2.04 Å and 1 Ag at 2.22 Å"}, "shortest_distances_of_other_pairs_Å": {"Ga–Ga": 3.01, "Pd–Ga": 3.09, "Pd–Pd": 3.17, "Ag–Pd": 3.51, "Ag–Ag": 3.57, "Ag–Ga": 3.63}, "lowest_mixture_of_other_formulas": [{"formula": "AgPd3O6", "space_group": "Cmmm", "share_of_atoms": 0.476, "formation_energy_eV_per_atom": -0.489, "structure_is_from": "OQMD"}, {"formula": "AgGaO2", "space_group": "P6_3/mmc", "share_of_atoms": 0.381, "formation_energy_eV_per_atom": -1.423, "structure_is_from": "the Materials Project"}, {"formula": "Ga2O3", "space_group": "C2/m", "share_of_atoms": 0.119, "formation_energy_eV_per_atom": -2.087, "structure_is_from": "the Materials Project"}, {"formula": "O2", "space_group": "C2/m", "share_of_atoms": 0.024, "formation_energy_eV_per_atom": -0.028, "structure_is_from": "the Materials Project"}], "energy_above_that_mixture_meV_per_atom": 46}, "notes_on_the_results": {"notes": ["With a gap as narrow as this crystal's, r²SCAN can put the wrong valley lowest, as it does in Ge.", "Through its 4 O, Ag shares corners with 6 Pd and 6 Ga. Through its 6 O, Pd shares edges with 2 Pd and 4 Ga, and corners with 6 Ag. Through its 6 O, Ga shares edges with 4 Pd and 2 Ga, and corners with 6 Ag.", "The formation energy is relative to fcc Ag, fcc Pd (ferromagnetic in r²SCAN, unlike the real metal; the moments lower that metal by about 10 meV per Pd atom), α-Ga and O₂ molecules.", "No lower state came from starting with parallel or opposed spins.", "The band gap is indirect, from a point near k = (0, 0.26, 0) to the zone-boundary point k = (0, 0, 1). The least direct gap lies at the zone-boundary point k = (0, 0, 1). Here k is in the reciprocal axes of the conventional cell."]}, "run_times": {"relaxation_and_ground_state": ["The learned potential PET-MAD, first guess at the structure, which DFT may not use (14 atoms): 15 s on 4 vCPUs (AMD EPYC).", "r²SCAN single point, 4 runs (14 atoms): from 8 s (4×4×4 k-mesh, light settings) to 15 s (6×6×6 k-mesh) on 4 vCPUs (AMD EPYC), summing to 52 s.", "r²SCAN relaxation (14 atoms, 5×5×5 k-mesh, 6 steps): 8 s on 16 vCPUs (AMD EPYC).", "r²SCAN single point with band energies (14 atoms, 5×5×5 k-mesh, bands at 154 k-points): 11 s on 16 vCPUs (AMD EPYC).", "r²SCAN single point with band energies, 2 runs (14 atoms, 5×5×5 k-mesh): 12 s (bands at 20 k-points) and 12 s (bands at 11 k-points) on 4 vCPUs (AMD EPYC).", "Together these used 11 vCPU-minutes."]}}